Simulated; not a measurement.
{"formula": "AgFe(CO3)2", "space_group": "R-3", "property": "magnetic ordering temperature, exchange couplings and magnons", "method": {"name": "r²SCAN+U (U = 2.5 eV on Fe) fit to collinear orders' energies, with a classical Monte Carlo", "program": "The DFT code and UppASD 6.0.2", "known_error": "On oxides and fluorides with a U it was mostly too low, and came within a quarter of the measured ordering temperature for 7 of 9 in our first test but only 1 of 11 in a second, where it gave 0.1 to 2 times the measured one, and it was far too high for a ferromagnetic iodide."}, "notes": ["These values belong to the calculated collinear order, which may well not be the real one, and another order would have others.", "The couplings are from the energies of collinear orders, with the relaxed crystal held. 18 runs were made, in cells of up to 40 atoms. The k-meshes have 24 to 49 points.", "The model leaves out anisotropy, which can hold a collinear order against a small gain.", "The Curie–Weiss temperature is much rougher than an ordering temperature, and can have the wrong sign where couplings compete.", "A coupling's neighbours are the number of such pairs that an atom of its first site has, on average.", "With the same couplings, quantum spins S would have mean-field and Curie–Weiss temperatures (S + 1)/S times as large as these classical ones.", "With a U the couplings and magnons may still be too strong. Classical spins order too low, which can hide that in the temperature.", "The remaining notes are on the crystal's structure and ground state.", "A non-collinear magnetic order, of which none was calculated, may be lower.", "In our tests on oxides, the gap in r²SCAN with a U missed measured ones by 0.5 eV on average, and was about as often too wide as too narrow.", "r²SCAN+U can choose the wrong magnetic order, or give one to a crystal that really has none."], "caution": "Some of these results are doubtful; see the notes after them.", "structure": {"cell": {"a": 4.797, "c": 16.345}, "sites": [["Ag", "3a", 0, 0, 0], ["Fe", "3b", 0, 0, 0.5], ["C", "6c", 0, 0, 0.2366], ["O", "18f", 0.0418, 0.2861, 0.2378]], "relaxed_in": "r²SCAN+U (U = 2.5 eV on Fe)", "starting_structure": "a calculated one from the Alexandria database"}, "values": {"neel_temperature_K": null, "mean_field_temperature_K": null, "curie_weiss_temperature_K": -94, "model_keeps_the_order": false, "magnon_bandwidth_meV": null, "mean_spins_with_what_they_induce_μB": {"Fe": 5.0}, "chief_couplings": [{"pair": "Fe–Fe", "distance_Å": 4.8, "neighbours": 6, "spins": "67% opposed", "J_meV": -3.85}, {"pair": "Fe–Fe", "distance_Å": 6.11, "neighbours": 6, "spins": "67% opposed", "J_meV": -0.14}, {"pair": "Fe–Fe", "distance_Å": 7.77, "neighbours": 6, "spins": "parallel", "J_meV": -0.03}, {"pair": "Fe–Fe", "distance_Å": 8.31, "neighbours": 6, "spins": "67% opposed", "J_meV": -0.04}, {"pair": "Fe–Fe", "distance_Å": 9.13, "neighbours": 6, "spins": "67% opposed", "J_meV": -0.02}]}, "ground_state": {"method": "r²SCAN+U", "program": "dft", "energy_above_hull_meV_per_atom": 0, "magnetic_order": "antiferromagnetic"}, "notes_on_the_results": {"notes": ["They are fitted to E = −Σ J e·e over pairs of unit vectors, so a positive J favours parallel spins. There are 6 couplings, out to 9.1 Å, which take in those of longer bonds. Of the couplings, 1 is too small to tell from none, and taken as none. The fit misses the energies by 0.02 meV per spin, where those energies span 16 meV per spin.", "All of one atom's couplings add up to: Fe +7.91 meV. In such a sum each counts as positive where it favours this order. In the model, parallel spins lie 16 meV per spin above this order, with the structure held.", "Cooled in UppASD, the model ends in a spiral or canted state, 1.7 meV per spin below this order. That gain is 30.1% of the cooled state's energy. In that state the Fe–Fe pairs at 4.80 Å that are parallel in this order have a mean cosine of −0.50, and the Fe–Fe pairs at 4.80 Å that are opposed in this order have a mean cosine of −0.50.", "In a classical Monte Carlo (UppASD) the cooled state orders at 13 K, against 44 K in mean field. Since that state isn't the collinear order that was calculated, neither of its temperatures is given as a value. In one direction its order has next to no stiffness, since its layers or chains are hardly coupled or since couplings cancel, and a lone layer or chain of such spins never quite orders. So the Monte Carlo's figure is only an estimate: the temperature at which the order spreads across the finite sample that was simulated, or across one of its layers. Whether and where the real crystal orders would depend on its anisotropy and on quantum fluctuations, which are left out."]}, "run_times": {"this_property": ["r²SCAN+U single point, 16 runs (spin-polarised): from 7 s (20 atoms, 48 k-points) to 19 s (40 atoms, 24 k-points) on 16 vCPUs (AMD EPYC), summing to 3.8 min.", "r²SCAN+U single point, 2 runs (20 atoms, 49 k-points, spin-polarised): 11 to 14 s each on 4 vCPUs (AMD EPYC).", "UppASD, classical Heisenberg Monte Carlo temperature scan with the model's ground state (2 spins and 30 couplings per cell, supercells of some thousands of spins): 91 s on 16 vCPUs (AMD EPYC).", "Together these used 86 vCPU-minutes."]}}